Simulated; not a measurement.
{"formula": "MnZn2Al", "space_group": "P4/mmm", "property": "electric field gradients and quadrupole couplings", "method": {"name": "r²SCAN", "program": "dft", "known_error": "In our tests on 74 crystals, none a known magnet or with a U, 83 quadrupole couplings lay typically 10% from the measured ones, but small ones can be far off, and in four salts with nearly degenerate d orbitals Fe's Mössbauer splittings were mostly 1.6 to 3 times too large."}, "notes": ["The gradients are for atoms at rest. Vzz is the tensor's principal value of largest size. A coupling is the size of eQVzz/h, for the isotope's tabulated quadrupole moment Q (Stone, IAEA, INDC(NDS)-0833, 2021).", "The gradients are those of the magnetic state, whose order, uneven filling of the orbitals or slight distortion can give a site a gradient or an asymmetry that the structure's symmetry forbids. Where it makes a site's atoms differ, the largest is given. An NQR line leaves out the hyperfine field of that order, which would split it.", "The remaining notes are on the crystal's structure and ground state.", "r²SCAN can give a metal moments that are too large, or that the real one lacks, and can choose the wrong order."], "caution": "Some of these results are doubtful; see the notes after them.", "structure": {"cell": {"a": 3.775, "c": 3.885}, "sites": [["Mn", "1a", 0, 0, 0], ["Zn", "2e", 0, 0.5, 0.5], ["Al", "1c", 0.5, 0.5, 0]], "relaxed_in": "r²SCAN", "starting_structure": "a calculated one from the Alexandria database"}, "values": {"sites": {"Mn": {"Vzz_1e21_V_per_m2": 0.57, "asymmetry": 0.0, "isotope": "55Mn", "quadrupole_coupling_size_MHz": 4.55, "highest_NQR_line_MHz": 1.37}, "Zn": {"Vzz_1e21_V_per_m2": 2.65, "asymmetry": 0.35, "isotope": "67Zn", "quadrupole_coupling_size_MHz": 7.82, "highest_NQR_line_MHz": 2.29}, "Al": {"Vzz_1e21_V_per_m2": 1.64, "asymmetry": 0.0, "Vzz_axis": "along c", "isotope": "27Al", "quadrupole_coupling_size_MHz": 5.82, "highest_NQR_line_MHz": 1.75}}}, "ground_state": {"method": "r²SCAN", "program": "dft", "energy_above_hull_meV_per_atom": 0, "magnetic_order": "ferromagnetic"}, "notes_on_the_results": {"notes": ["By Löwdin's projections, Al's p orbital along the axis of Vzz holds 1.07 electrons, and the two across it 1.07 each on average. These counts move charge from anions to cations, so they compare only between sites with like neighbours, and to about 0.03 electron. In our tests an imbalance of under 0.2 electron followed the gradient poorly.", "At Mn and Zn, a coarser mesh of k-points may change the gradient by up to a quarter, or by 0.04 × 10²¹ V/m² where it is small."]}, "run_times": {"this_property": ["r²SCAN single point with electric field gradients, 2 runs (4 atoms, spin-polarised): 28 s (6,750 k-points) and 62 s (17,640 k-points) on 16 vCPUs (AMD EPYC).", "r²SCAN single point (4 atoms, 3,888 k-points, spin-polarised): 55 s on 4 vCPUs (AMD EPYC).", "Together these used 28 vCPU-minutes."]}}